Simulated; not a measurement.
{"formula": "Ni12Ga3Ge", "space_group": "P4/mmm", "property": "magnetic ground state among collinear orders", "method": {"name": "r²SCAN", "program": "dft", "known_error": "On metals of V to Ni other than oxides and halides in our tests, it told rightly whether a magnet has a net moment or is an antiferromagnet in 82 of 96, made strong magnets' net moments 14% too large on average, and gave moments to 13 of 22 that have no magnetic order. Its competing phases and elements may have used any of our builds. Put on one zero, their energies agreed within 0.13 meV per atom in nine of ten, but about one magnetic run in fifty ended in another state."}, "notes": ["The moments are spins alone, and a site's is that within a sphere whose radius is about 0.4 of its atom's shortest bond.", "A label such as Ni1 counts that element's sites, in the structure's order.", "Moments that are too large can reverse the polarisation's sign, as they do in iron.", "In our tests r²SCAN made most magnetic metals' net moments too large, a few by over half. A weak moment can be several times too large, and even a large one may not be real."], "caution": "Some of these results are doubtful; see the notes after them.", "values": {"magnetic_order": "ferromagnetic", "kind_of_order_is_decided_in_this_method": true, "net_moment_μB_per_formula_unit": 3.29, "magnetisation_T": 0.22, "site_moments_μB": {"Ni1": 0.38, "Ni2": 0.21, "Ni3": 0.36, "Ni4": 0.38, "Ni5": 0.28}, "spin_polarisation_at_fermi_level_percent": -65, "list_of_orders": [{"order": "parallel spins", "energy_meV_per_magnetic_atom": 0}, {"order": "no moments", "energy_meV_per_magnetic_atom": 22}]}, "structure": {"cell": {"a": 3.537, "c": 14.16}, "sites": [["Ni", "1a", 0, 0, 0], ["Ni", "1b", 0, 0, 0.5], ["Ni", "2g", 0, 0, 0.2508], ["Ni", "4i", 0, 0.5, 0.1251], ["Ni", "4i", 0, 0.5, 0.3757], ["Ga", "1c", 0.5, 0.5, 0], ["Ga", "2h", 0.5, 0.5, 0.2495], ["Ge", "1d", 0.5, 0.5, 0.5]], "relaxed_in": "r²SCAN", "starting_structure": "a calculated one from the Alexandria database"}, "ground_state": {"method": "r²SCAN", "program": "dft", "energy_above_hull_meV_per_atom": 1}, "notes_on_the_results": {"notes": ["By their coarse meshes of k-points, the list's energies can be several meV off.", "The polarisation is averaged over about 0.1 eV, and is negative since it favours the minority spin.", "DFT often gives a metal weak moments that the real one lacks, so this one's may not be real.", "This is the lowest state found from nine collinear starts. The list's distances and energies, per Ni, are from rougher runs with fewer k-points, on the structure relaxed from parallel spins. With the full k-points, and relaxed only where that promised a gain, the best other state lies 22 meV per Ni higher."]}}